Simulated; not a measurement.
{"formula": "TiS", "space_group": "P-6m2", "property": "phonon spectrum", "method": {"name": "harmonic phonons by finite displacements in r²SCAN", "program": "The DFT code for the forces and phonopy 4.13 for the interpolation, with our own scripts for the force constants and sums", "known_error": "In our tests on crystals that r²SCAN makes metals without moments, the entropy at 298 K was typically 2% from the measured one and at worst 13% too low (13 crystals), the highest optical frequency at Γ, without any longitudinal shift, typically 4% and at worst 14% (14), and the zone's boundary wasn't tested."}, "notes": ["The force constants are from frozen waves at 12 distinct wavevectors, on a superlattice that is at least 12 Å across.", "The electrons are smeared by 0.15 eV, which weakens any anomaly that comes from the Fermi surface.", "The sums over the modes are given whether or not the crystal survives to each temperature, and leave out anharmonicity, thermal expansion and the electrons' part.", "The k-points can move a metal's low modes far: in our tests a denser mesh raised one by half in one metal, and made a large imaginary one real in another.", "An instability that the Fermi surface causes between the calculated wavevectors could be missed, as could a weak one to a uniform strain.", "The Debye temperature is that of a Debye spectrum with the same mean frequency, and can lie far from the usual one, which rests on the sound waves.", "The dispersion's lines are in the reciprocal axes of the conventional cell, and run from Γ up to the wave that doubles the primitive cell. A point with * is interpolated, which is least sure for the lowest branches, and can make a real mode imaginary."], "caution": "Some of these results are doubtful; see the notes after them.", "structure": {"cell": {"a": 3.266, "c": 3.212}, "sites": [["Ti", "1a", 0, 0, 0], ["S", "1d", "1/3", "2/3", 0.5]], "relaxed_in": "r²SCAN", "starting_structure": "a calculated one from the Materials Project"}, "values": {"has_imaginary_modes": false, "highest_frequency_cm-1": 394, "optical_frequencies_at_gamma_cm-1": [323, 377, 377], "frequencies_at_zone_boundary_cm-1": {"M": [174, 245, 283, 312, 350, 375], "L": [226, 248, 287, 309, 373, 394], "A": [258, 258, 264, 264, 312, 356]}, "dispersion_cm-1": {"(ζ, 0, 0)": {"ζ = 0": [0, 0, 0, 323, 377, 377], "ζ = 1/8*": [62, 83, 110, 324, 375, 378], "ζ = 1/4": [119, 158, 204, 325, 367, 376], "ζ = 3/8*": [160, 218, 264, 319, 356, 374], "ζ = 1/2": [174, 245, 283, 312, 350, 375]}, "(ζ, ζ, 0)": {"ζ = 0": [0, 0, 0, 323, 377, 377], "ζ = 1/6*": [145, 180, 221, 325, 365, 373], "ζ = 1/4": [196, 245, 268, 314, 353, 371], "ζ = 1/3*": [213, 277, 280, 296, 349, 371], "ζ = 1/2": [174, 245, 283, 312, 350, 375]}, "(0, 0, ζ)": {"ζ = 0": [0, 0, 0, 323, 377, 377], "ζ = 1/8*": [73, 73, 115, 335, 369, 369], "ζ = 1/4": [143, 143, 212, 344, 344, 356], "ζ = 3/8*": [206, 206, 281, 307, 307, 362], "ζ = 1/2": [258, 258, 264, 264, 312, 356]}}, "density_of_states": {"bin_width_cm-1": 20, "percent_of_modes": [0, 0, 0, 0, 1, 1, 1, 2, 3, 5, 7, 10, 7, 10, 5, 6, 10, 11, 16, 6]}, "mean_frequency_cm-1": 288, "mean_frequency_by_element_cm-1": {"Ti": 264, "S": 312}, "debye_temperature_of_the_mean_frequency_K": 553, "widest_gap_cm-1": 0, "zero_point_energy_meV_per_atom": 53.6, "vibrational_free_energy_meV_per_atom": {"50 K": 54, "100 K": 53, "200 K": 45, "298 K": 29, "600 K": -61, "1000 K": -237}, "vibrational_entropy_J_per_K_mol_atoms": {"50 K": 0.4, "100 K": 3.1, "200 K": 12.0, "298 K": 19.8, "600 K": 35.7, "1000 K": 48.1}, "isochoric_heat_capacity_J_per_K_mol_atoms": {"50 K": 1.3, "100 K": 7.8, "200 K": 17.5, "298 K": 21.1, "600 K": 23.9, "1000 K": 24.6}, "isochoric_specific_heat_at_298_K_J_per_g_K": 0.529, "mean_on_site_force_constant_N_per_m": {"Ti": 209, "S": 194}, "rms_displacement_along_one_axis_at_298_K_Å": {"Ti": 0.058, "S": 0.061}, "rms_displacement_along_one_axis_at_0_K_Å": {"Ti": 0.038, "S": 0.043}, "rms_displacement_by_axis_at_298_K_Å": {"Ti": {"c": 0.054, "perpendicular to c": 0.059}, "S": {"c": 0.06, "perpendicular to c": 0.061}}}, "measured": ["Measured on TiS (P63/mmc): heat capacity 48.1 J/(mol K), or 24.1 J/(K·mol of atoms) (298.15 K).", "Measured on TiS (P63/mmc): heat capacity 48.1 J/(mol K) (298.15 K).", "Measured on TiS (P63/mmc): standard entropy 56.48 J/(mol K), or 28.24 J/(K·mol of atoms) (298 K).", "Measured on TiS (P63/mmc): standard entropy 13.5 cal/(mol K) (298 K)."], "ground_state": {"method": "r²SCAN", "program": "dft", "energy_above_hull_meV_per_atom": 0, "magnetic_order": "none"}, "notes_on_the_results": {"notes": ["The zone's boundary is listed only where a wave doubles the cell. The softest mode there has 68% of its kinetic energy on Ti and 32% on S, and moves the atoms mostly perpendicular to c. Ti moves furthest.", "The spectrum has no gap wider than 6 cm⁻¹.", "It's calculated as a metal, without LO–TO splitting, so if the real crystal has a gap, the top of each band of modes may be too low."]}, "run_times": {"this_property": ["r²SCAN single point (2 atoms, 10,368 k-points): 12 s on 4 vCPUs (AMD EPYC).", "r²SCAN single point, 27 runs: from 12 s (2 atoms, 10,368 k-points) to 84 s (8 atoms, 2,592 k-points) on 16 vCPUs, summing to 19 min.", "phonopy, phonon spectrum and thermal properties from given force constants (2 atoms): 2 s on 4 vCPUs (Intel Xeon).", "phonopy, phonon density of states from given force constants (2 atoms): 1 s on 4 vCPUs (Intel Xeon).", "phonopy, phonon dispersion from given force constants (2 atoms): 1 s on 4 vCPUs (Intel Xeon).", "Together these used 5.2 vCPU-hours."]}}